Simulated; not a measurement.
{"formula": "LaMnAl11O19", "space_group": "P6_3mc", "property": "band gap and magnetic moments under pressure", "method": {"name": "r²SCAN+U (U = 1.7 eV on Mn), from cells of slightly less and more volume with the shape and atoms relaxed, at 0 K", "program": "dft", "known_error": "In our tests of r²SCAN on nine mostly stiff crystals without moments, the gap's dE/d ln V was on average 1.0 eV from the measured one and its dE/dP 7 meV per GPa, though a soft crystal's error per GPa can be many times that, and those tests say nothing of a magnet's slopes."}, "notes": ["The remaining notes are on the crystal's structure and ground state.", "In our tests on oxides of divalent Mn or Ni, the gap in r²SCAN with a U was mostly too narrow, by up to 1.8 eV.", "r²SCAN+U can choose the wrong magnetic order, or give one to a crystal that really has none."], "values": {"gap_slope_with_pressure_meV_per_GPa": 14.3, "gap_slope_with_log_volume_eV": -2.91, "least_direct_gap_slope_with_log_volume_eV": -2.91, "log_moment_slope_with_log_volume": 0.02, "hydrostatic_bulk_modulus_GPa": 204}, "structure": {"cell": {"a": 5.602, "c": 22.21}, "sites": [["La", "2b", "1/3", "2/3", -0.0017], ["Mn", "2b", "1/3", "2/3", 0.2719], ["Al", "2a", 0, 0, 0.2499], ["Al", "2a", 0, 0, 0.4835], ["Al", "2b", "1/3", "2/3", 0.4352], ["Al", "2b", "1/3", "2/3", 0.5559], ["Al", "2b", "1/3", "2/3", 0.7219], ["Al", "6c", 0.1668, 0.8332, 0.8548], ["Al", "6c", 0.1683, 0.8317, 0.138], ["O", "2a", 0, 0, 0.1016], ["O", "2a", 0, 0, 0.4012], ["O", "2b", "1/3", "2/3", 0.1816], ["O", "2b", "1/3", "2/3", 0.8036], ["O", "6c", 0.145, 0.855, 0.3047], ["O", "6c", 0.1567, 0.8433, 0.6963], ["O", "6c", 0.1804, 0.8196, 0.4958], ["O", "6c", 0.4935, 0.5065, 0.8984], ["O", "6c", 0.4967, 0.5033, 0.0943]], "relaxed_in": "r²SCAN+U (U = 1.7 eV on Mn)", "starting_structure": "a guess, made by putting other elements into another crystal's structure, and relaxing or resizing it with learned potentials"}, "ground_state": {"method": "r²SCAN+U", "program": "dft", "energy_above_hull_meV_per_atom": 0, "band_gap_eV": 3.35, "magnetic_order": "antiferromagnetic"}, "notes_on_the_results": {"notes": ["With 2% less and more volume (steps of 0.02 in ln V), and the shape and atoms relaxed, in the same magnetic order, the pressure changes by +4.23 and −3.91 GPa, which is a bulk modulus of 204 GPa. Each 1% of volume changes a by 0.28% and c by 0.44%.", "The r²SCAN+U gap changes by +57 meV when squeezed and by −60 meV when stretched, so dE/d ln V is −2.91 eV and dE/dP is 14.3 meV per GPa.", "The gap stays direct, so the least direct gap has nearly the same slope.", "The integral of the spin density's size, which is 0.16 μB per atom, changes by −0.03% when squeezed and by +0.03% when stretched, so d ln m/d ln V is 0.02."]}, "run_times": {"this_property": ["r²SCAN+U relaxation in a fixed cell, 6 runs (128 atoms, 36 k-points, spin-polarised): from 5.4 min (2 steps) to 8.6 min (5 steps) on 16 vCPUs (Intel Xeon), summing to 45 min.", "r²SCAN+U single point with band energies, 3 runs (128 atoms, 36 k-points, spin-polarised): from 2.3 min (bands at 17 k-points) to 4.3 min (bands at 33 k-points) on 16 vCPUs, summing to 10 min.", "Together these used 15 vCPU-hours."]}}